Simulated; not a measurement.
{"formula": "Ba2P2O7", "space_group": "Pnma", "property": "dielectric response", "method": {"name": "r²SCAN perturbation theory, at 0 K", "program": "dft", "known_error": "In our tests against measurements, in r²SCAN, electronic permittivities of main-group and closed-shell compounds were typically 4% too high (65 crystals), and static ones under 20 were 4% off (85, mostly measured at room temperature)."}, "notes": ["The indices and the reflectance, at normal incidence, hold well below the gap and above the vibrations, and the polarisability is by Clausius and Mossotti's relation. A single permittivity is a mean over directions, and the single index and the reflectance follow from the mean electronic permittivity. The principal indices are listed lowest first, and the birefringence is their spread.", "Tensors have x along a and y in the plane of a and b, and a Born tensor is that of the atom at its site's listed position, with a row for each direction of the field. An element's sites are numbered in the structure's order.", "The listed frequencies are harmonic, at Γ and transverse, with each degenerate set given once. Stability away from Γ wasn't calculated.", "The remaining notes are on the crystal's structure and ground state.", "The gap in r²SCAN is typically 20 to 30% too narrow, by our tests."], "caution": "The crystal's structure or ground state is in some doubt; see the notes after the results.", "values": {"static_permittivity": 7.67, "electronic_permittivity": 2.62, "ionic_permittivity": 5.05, "refractive_index": 1.62, "principal_refractive_indices": [1.615, 1.618, 1.619], "birefringence": 0.005, "reflectance_below_the_gap": 0.056, "electronic_polarisability_Å3_per_formula_unit": 15.2, "static_permittivity_tensor": [[7.15, 0, 0], [0, 8.96, 0], [0, 0, 6.89]], "electronic_permittivity_tensor": [[2.62, 0, 0], [0, 2.62, 0], [0, 0, 2.61]], "born_charges_e": [{"site": "Ba1", "mean": 2.63, "tensor": [[2.58, 0, 0.2], [0, 2.54, 0], [0.18, 0, 2.77]]}, {"site": "Ba2", "mean": 2.73, "tensor": [[2.65, 0, -0.03], [0, 2.98, 0], [-0.12, 0, 2.54]]}, {"site": "P1", "mean": 3.39, "tensor": [[3.69, 0, 0.58], [0, 3.09, 0], [0.03, 0, 3.38]]}, {"site": "P2", "mean": 3.29, "tensor": [[3.34, 0, 0.05], [0, 3.18, 0], [0.69, 0, 3.36]]}, {"site": "O1", "mean": -1.76, "tensor": [[-2.34, 0, -1.18], [0, -0.83, 0], [-1.21, 0, -2.12]]}, {"site": "O2", "mean": -1.7, "tensor": [[-1.05, 0, 0.15], [0, -1.56, 0], [0.19, 0, -2.48]]}, {"site": "O3", "mean": -1.76, "tensor": [[-2.73, 0, -0.42], [0, -1.35, 0], [-0.38, 0, -1.19]]}, {"site": "O4", "mean": -1.72, "tensor": [[-1.64, 0.19, 0.07], [0.26, -1.99, -0.28], [0.18, -0.37, -1.51]]}, {"site": "O5", "mean": -1.7, "tensor": [[-1.43, -0.34, -0.15], [-0.29, -2.04, -0.27], [-0.01, -0.17, -1.62]]}], "infrared_active_frequencies_cm-1": [70, 77, 89, 99, 108, 110, 111, 114, 131, 141, 141, 152, 161, 164, 169, 179, 182, 183, 204, 223, 312, 312, 321, 327, 335, 424, 466, 481, 522, 525, 525, 540, 541, 552, 594, 602, 728, 729, 940, 953, 988, 989, 1031, 1032, 1066, 1084, 1101, 1116, 1148, 1153], "permittivity_that_each_adds": [0.01, 0.0, 0.17, 0.18, 0.87, 0.08, 0.05, 0.14, 0.3, 0.01, 0.15, 0.53, 0.74, 0.31, 0.2, 0.07, 0.0, 0.31, 0.1, 0.07, 0.0, 0.0, 0.0, 0.01, 0.0, 0.01, 0.03, 0.03, 0.0, 0.0, 0.06, 0.1, 0.04, 0.05, 0.0, 0.0, 0.01, 0.01, 0.07, 0.07, 0.01, 0.01, 0.0, 0.0, 0.01, 0.11, 0.06, 0.05, 0.01, 0.0], "other_optical_frequencies_cm-1": [49, 53, 63, 64, 71, 80, 81, 83, 85, 85, 92, 97, 98, 102, 109, 111, 119, 120, 130, 132, 136, 141, 145, 150, 154, 155, 155, 156, 161, 165, 178, 180, 186, 192, 193, 208, 219, 312, 313, 315, 317, 319, 327, 339, 425, 428, 429, 470, 471, 518, 519, 519, 521, 525, 538, 551, 554, 556, 570, 591, 602, 739, 741, 935, 953, 986, 988, 1042, 1043, 1070, 1071, 1076, 1083, 1084, 1085, 1093, 1101, 1117, 1159], "highest_polar_longitudinal_frequency_cm-1": 1173}, "measured": ["Measured on Ba2P2O7 (δ): static permittivity 7 (ceramic, microwave frequency).", "Measured on Ba2P2O7 (δ): static permittivity 7 (ceramic, at microwave frequency)."], "structure": {"cell": {"a": 9.314, "b": 5.622, "c": 13.87}, "sites": [["Ba", "4c", 0.1389, 0.25, 0.0826], ["Ba", "4c", 0.1582, 0.25, 0.7545], ["P", "4c", 0.0472, 0.25, 0.3147], ["P", "4c", 0.2814, 0.25, 0.4569], ["O", "4c", 0.1173, 0.25, 0.4213], ["O", "4c", 0.2736, 0.25, 0.5666], ["O", "4c", 0.3865, 0.25, 0.1687], ["O", "8d", 0.0963, 0.0258, 0.2623], ["O", "8d", 0.1443, 0.5266, 0.919]], "relaxed_in": "r²SCAN", "starting_structure": "a measured one from the Crystallography Open Database"}, "ground_state": {"method": "r²SCAN", "program": "dft", "energy_above_hull_meV_per_atom": 0, "magnetic_order": "none"}, "notes_on_the_results": {"notes": ["Of the 5.05 that the ions add to the mean permittivity, 0.87 comes from the vibration at 108 cm⁻¹ (kinetic energy 49% O and 44% Ba), 0.74 from that at 161 cm⁻¹ (48% Ba, 36% O and 16% P) and 0.53 from that at 152 cm⁻¹ (91% O). The lowest vibration that adds 0.1 or more is at 89 cm⁻¹ (64% Ba and 28% O), and adds 0.17. The polar vibrations' mean frequency, weighted by what each adds and taken over inverse squares, is 143 cm⁻¹.", "The lowest optical vibration's kinetic energy is 75% Ba and 16% O, and the highest one's 56% O and 44% P.", "The structure's symmetry forbids piezoelectricity.", "The remaining notes are on the crystal's structure and ground state.", "Learned potentials relaxed some other structures of this formula and put them higher, and DFT didn't calculate them, so one may still be lower."]}, "run_times": {"this_property": ["r²SCAN DFPT Γ-point phonons, permittivity and Born charges with their ground state (44 atoms, 16 k-points, further k-points of its own for the field's response): 2.5 min on 16 vCPUs (AMD EPYC)."]}}